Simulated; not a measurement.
{"formula": "ZnAsF5", "space_group": "C2/c", "property": "point defect", "of": {"defect": "V on Zn's site"}, "method": {"name": "r²SCAN supercell at one k-point, searched from several starting structures in PBEsol, corrected for its size, and set against HSE06's band edges", "program": "VASP 6.6.1, with our DFT code for the band edges and the permittivity, and pydefect 0.10.1 for the correction", "known_error": "Twenty-nine levels of Ti to Cu, nearly all in tetrahedral semiconductors, were 0.2 eV from measured ones on average, but both in gaps of over 3.5 eV were 0.8 too high; formation energies were 0.5 eV off for Schottky and Frenkel pairs, nearly all in halides, and a like calculation of neutral oxygen vacancies was 0.8 eV off."}, "notes": ["Charges from +3 to −3 were calculated, in a supercell of 70 atoms whose images lie 9.5 Å apart. There, at one mean-value k-point, away from Γ, VASP relaxed 35 defect structures with PBEsol, and then, with r²SCAN, the best at each charge that the defect held. A relaxation stops, often at its first step in the second functional, once it is predicted to gain under 4 meV more in the first or 8 meV in the second, and that gain is counted. One that runs out of steps may have up to 50 meV left. The size correction (after Kumagai and Oba) uses a static permittivity of 8 to 22 by axis.", "Only the nearest neighbours are listed, so longer bonds may be left out.", "The remaining notes are on the crystal's structure and ground state.", "The gap of a halide in r²SCAN is typically 25 to 35% too narrow, by our tests."], "caution": "Some of these results are doubtful; see the notes after them.", "structure": {"cell": {"a": 7.144, "b": 7.391, "c": 7.218, "beta": 102.6}, "sites": [["Zn", "4a", 0, 0, 0], ["As", "4e", 0, 0.441, 0.25], ["F", "4e", 0, 0.9152, 0.25], ["F", "8f", 0.1027, 0.2704, 0.1307], ["F", "8f", 0.2216, 0.4242, 0.4632]], "relaxed_in": "r²SCAN", "starting_structure": "a calculated one from the Alexandria database"}, "values": {"stable_charges": null, "transition_levels": null, "formation_energy_with_fermi_level_at_valence_band_top_eV": null, "formation_energy_with_fermi_level_in_mid_gap_eV": null}, "ground_state": {"method": "r²SCAN", "program": "our DFT code", "energy_above_hull_meV_per_atom": 96, "magnetic_order": "none"}, "notes_on_the_results": {"notes": ["The band edges are HSE06's, by our DFT code, 6.5 eV apart. Aligned by the mean electrostatic potential, HSE06's valence-band top lies 0.81 eV below r²SCAN's, and its conduction-band bottom 0.47 eV above r²SCAN's, whose gap is 5.25 eV with the supercell's settings. Unless it is said below, a deep level stays put while those edges move, so its depth changes by that edge's shift.", "The defect's levels aren't settled, since at a charge of +2 a run didn't finish or didn't settle, and at a charge of +3 and −3 the whole cell rearranged. Started from the same rearrangement, the perfect supercell gains nothing that matters in PBEsol, so the rearrangement is the defect's own, and reaches too far for this cell.", "The study goes on without counting those runs of the defect, so none of the numbers below is settled. That leaves no calculated state at a charge of +3 and −3, though one there may be stable. It may lie far lower, so any formation energy below may be far too high, and any charge beyond those that were calculated is a guess. As the Fermi level rises through the gap, the defect's charge goes from +2 to +1, then 0, then −1, then −2. (+2/+1) lies 1.79 eV above the valence-band top and 4.74 eV below the conduction-band bottom. (+1/0) lies 4.04 eV above the valence-band top and 2.50 eV below the conduction-band bottom. (0/−1) lies 4.46 eV above the valence-band top and 2.07 eV below the conduction-band bottom. (−1/−2) lies 5.24 eV above the valence-band top and 1.30 eV below the conduction-band bottom.", "At a charge of +2, with one unpaired electron and 88% of the atoms' spin on one V, it has 6 F at 1.78 to 2.00 Å, where Zn had 6 F at 1.91 to 2.26 Å. At a charge of +1, with two unpaired electrons and 98% of the atoms' spin on one V, it has 6 F at 1.90 to 2.11 Å, where Zn had 6 F at 1.91 to 2.26 Å. At a charge of 0, with three unpaired electrons and 98% of the atoms' spin on one V, it has 6 F at 2.03 to 2.18 Å, where Zn had 6 F at 1.91 to 2.26 Å. At a charge of −1, with two unpaired electrons and 98% of the atoms' spin on one V, it has 6 F at 1.87 to 2.04 Å, where Zn had 6 F at 1.91 to 2.26 Å, and 4 F atoms have moved 0.6 to 0.8 Å off their sites. At a charge of −2, with three unpaired electrons and 74% of the atoms' spin on one V, it has 6 F at 1.86 to 2.05 Å, where Zn had 6 F at 1.91 to 2.26 Å, and 3 F atoms have moved 0.8 to 1.0 Å off their sites.", "Formation energy, not settled: 0.30 eV with the Fermi level in mid-gap (−4.76 eV at the valence-band top and −2.30 eV at the conduction-band bottom), under the conditions of growth that favour the defect most, with chemical potentials, counted from the elements at 0 K, of −4.05 eV for V and −1.72 eV for Zn, in equilibrium with elemental As, solid AsF₃ from the Materials Project, solid ZnF₂ from the Materials Project and solid VF₃ from the Materials Project. Where the energy is below zero, the defect would form until it had moved the Fermi level. These energies put the crystal 96 meV per atom above its competing phases of other formulas, so it is taken as level with them, which narrows the chemical potentials' range or fixes them.", "At a charge of 0 the defect can capture a hole from the valence-band top, which frees 4.04 eV. Its luminescence isn't settled, since its levels aren't, so these numbers are only for information. The atoms then move, by 2.3 amu^½ Å in mass-weighted distance, and give 1.77 eV to phonons, so the emission peaks at 2.27 eV. Of that relaxation, 0.65 eV is the correction for the cell's size, mostly for the ions' polarisation beyond it. The motion and its forces are only those within the cell. By the forces that set off that motion, the phonons' mean energy is 58 meV, and so the Huang–Rhys factor is 31. That makes the band 0.75 eV wide at half its height in the cold, and 0.84 eV at 300 K. The two states' parabolas cross 0.72 eV up, which is the classical barrier to capture without light. Any error in HSE06's gap passes into these energies.", "At a charge of +3, +2 and −3 at least one starting structure didn't settle, or rearranged the whole cell, and is left out. Where V has a partly filled d or f shell, its levels are less sure, since r²SCAN misplaces such a shell. The spin isn't settled, since with one unpaired electron the charge of −2 lies only about 0.01 eV higher than with three.", "These further numbers aren't settled. States at a charge of +3 and −3 aren't counted, since the whole cell rearranged. If they are counted, then by r²SCAN's own states, at +3, +2, +1, 0, −1, −2 and −3, (+3/+1) lies 2.05 eV above the valence-band top, and (−2/−3) lies 0.93 eV below the conduction-band bottom.", "The remaining notes are on the crystal's structure and ground state.", "The crystal's relaxation moved far from the starting structure."]}, "run_times": {"this_property": ["Our DFT code, r²SCAN single point (14 atoms, 50 k-points): 13 s on 4 vCPUs (Intel Xeon).", "Our DFT code, r²SCAN single point (14 atoms, 240 k-points): 5 s on 16 vCPUs (AMD EPYC).", "Our DFT code, HSE06 single point with band energies (14 atoms, 45 k-points, bands at 6 k-points): 44 s on 16 vCPUs (AMD EPYC).", "Our DFT code, r²SCAN single point with band energies (14 atoms, 96 k-points, bands at 4 k-points): 29 s on 4 vCPUs (Intel Xeon).", "Our DFT code, r²SCAN DFPT Γ-point phonons, permittivity and Born charges with their ground state (14 atoms, 50 k-points, further k-points of its own for the field's response): 20 s on 16 vCPUs (AMD EPYC).", "pydefect, finite-size charge corrections, 36 runs: 2 to 3 s each on 4 vCPUs, summing to 82 s.", "Its runs, timed or not, include those on the perfect crystal, and any on an element, but not those behind its hull of competing phases."]}}